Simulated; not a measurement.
{"formula": "Pa2I8Cl", "space_group": "C2/m", "property": "relaxed structure and formation energy", "method": {"name": "r²SCAN+rVV10", "program": "dft", "known_error": "On compounds of Pa to Cm in our tests, with or without rVV10, it missed over 50 measured formation enthalpies by 0.07 to 0.08 eV per atom and 147 volumes by 2.2% on average. Its competing phases and elements may have used any of our builds. Put on one zero, their energies agreed within 0.13 meV per atom in nine of ten, but about one magnetic run in fifty ended in another state."}, "notes": ["The values with spin–orbit coupling rest on a further run, with no atom moved and the spins started along c. All the others leave it out. With Pa to Cm we haven't tested the coupling's effect on the formation energy against measurement, and it can differ much between functionals and between programs.", "The hull is built from a list of measured and predicted phases of these elements, in the same method. Most of those were relaxed by a learned potential and then loosely by DFT, which in a few left the potential's cell as it was.", "In our tests the cohesive energies of Th to Cm missed by up to 1 eV per atom.", "A label such as I1 counts that element's sites, in the structure's order.", "Our list of phases has no other structure of this formula, so none was compared.", "Few compounds of Pa have been made, so a missing competing phase is likelier than usual.", "A partly filled 5f shell has several states in r²SCAN, and a calculation can end in one that is up to 0.1 eV per atom above the lowest, with another gap and another ranking of the magnetic orders.", "The moments on protactinium are the spins alone, without the orbital moment, which opposes the spin and is usually as large or larger. The real moments on protactinium, and their order, may be quite different, or they may vanish.", "Protactinium has no stable isotope, so this crystal is radioactive.", "r²SCAN+rVV10 can choose the wrong magnetic order, or give one to a crystal that really has none."], "caution": "Some of these results are doubtful; see the notes after them.", "structure": {"cell": {"a": 9.587, "b": 13.037, "c": 8.725, "beta": 93.4}, "sites": [["Pa", "4i", 0.1154, 0, 0.2887], ["I", "4i", 0.196, 0, 0.63], ["I", "4i", 0.401, 0, 0.2021], ["I", "8j", 0.1028, 0.2224, 0.2815], ["Cl", "2a", 0, 0, 0]], "relaxed_in": "r²SCAN+rVV10", "before_relaxation": {"source": "a calculated one from the Open Quantum Materials Database", "space_group": "C2/m", "cell": {"a": 10.126, "b": 14.019, "c": 9.031, "beta": 93.51}, "sites": [["Pa", "4i", 0.1046, 0, 0.2851], ["I", "4i", 0.1864, 0, 0.6171], ["I", "4i", 0.3791, 0, 0.2127], ["I", "8j", 0.0914, 0.207, 0.278], ["Cl", "2a", 0, 0, 0]]}}, "values": {"formation_energy_eV_per_atom": -1.134, "energy_above_hull_meV_per_atom": 72, "cohesive_energy_eV_per_atom": 3.56, "band_gap_eV": 0.38, "gap_is_direct": true, "least_direct_gap_eV": 0.38, "density_g_per_cm3": 4.61, "volume_Å3_per_atom": 49.48, "magnetic_order": "ferromagnetic", "kind_of_order_is_decided_in_this_method": false, "net_moment_μB_per_formula_unit": 1.0, "formation_energy_with_spin_orbit_eV_per_atom": -1.14, "band_gap_with_spin_orbit_eV": 0.33, "dimensions_of_bonding": 1, "is_polar": false, "nearest_neighbours_Å": {"Pa–Cl": 2.69, "Pa–I": 2.88}, "neighbours": {"Pa": "1 Cl at 2.69 Å and 5 I at 2.88 to 3.11 Å [PaClI₅ octahedron, angles 82 to 96°]", "I1": "2 Pa at 3.03 and 3.11 Å (92° apart)", "I2": "1 Pa at 2.88 Å", "I3": "1 Pa at 2.90 Å", "Cl": "2 Pa at 2.69 Å (180° apart)"}, "lowest_mixture_of_other_formulas": [{"formula": "PaI5", "space_group": "P-1", "share_of_atoms": 0.545, "formation_energy_eV_per_atom": -1.032, "structure_is_by_analogy": true}, {"formula": "PaI4", "space_group": "P2_1/c", "share_of_atoms": 0.341, "formation_energy_eV_per_atom": -1.122, "structure_is_by_analogy": true}, {"formula": "PaCl4", "space_group": "I4_1/amd", "share_of_atoms": 0.114, "formation_energy_eV_per_atom": -2.295, "structure_is_from": "the Materials Project"}], "energy_above_that_mixture_meV_per_atom": 72}, "notes_on_the_results": {"notes": ["DFT reaches this structure both by itself and after a learned potential has taken the relaxation's first steps. No distortion of lower symmetry was looked for, except any that an order of spins or orbitals brings, so the crystal may be unstable against one.", "Another state ties with parallel spins, which are shown by convention.", "The lowest orders that were compared lie within 1 meV per magnetic atom of each other, so in this method the crystal would order only below about 10 K, if at all, unless other pairs of spins couple more strongly.", "Through its 5 I and 1 Cl, Pa shares an edge with 1 Pa, and a corner with 1 Pa (Pa–Cl–Pa 180°).", "The strongest bonds, judged by their lengths, form chains, and the shortest contact between those is I–I at 4.05 Å.", "The formation energy is relative to tetragonal Pa, solid I₂ and Cl₂ molecules.", "The magnetic order is undecided, since the lowest states are too close to rank with confidence.", "The band gap is direct, at the zone-boundary point k = (0, 1, 0.5). Both edges of the gap belong to the majority spin. r²SCAN puts the filled 5f levels of protactinium too high and the empty ones too low, so the real gap may be much wider than r²SCAN's, as it was by 1.5 to 2 eV in our tests of three dioxides. Here k is in the reciprocal axes of the conventional cell.", "Spin–orbit coupling changes the gap by at most a third, and on average narrows the direct gaps by under a third of the least one, so the bands are taken not to be inverted by it."]}, "run_times": {"relaxation_and_ground_state": ["The learned potential PET-MAD, first guess at the structure, which DFT may not use (11 atoms): 12 s on 4 vCPUs (AMD EPYC).", "r²SCAN+rVV10 single point, 3 runs (11 atoms): from 17 s (36 k-points, light settings) to 45 s (16 k-points, spin-polarised) on 4 vCPUs (Intel Xeon), summing to 1.7 min.", "r²SCAN+rVV10 single point, 25 runs (spin-polarised): from 9 s (11 atoms, 48 k-points, light settings) to 3.1 min (44 atoms, 16 k-points, light settings) on 16 vCPUs, summing to 12 min.", "r²SCAN+rVV10 relaxation, 5 runs (spin-polarised): from 18 s (11 atoms, 72 k-points, 2 steps) to 42 s (11 atoms, 16 k-points, 7 steps) on 16 vCPUs, summing to 2.5 min.", "r²SCAN+rVV10 single point (11 atoms, 36 k-points, spin-polarised, light settings): 28 s on 16 vCPUs (Intel Xeon).", "r²SCAN+rVV10 single point with band energies, 3 runs (11 atoms, spin-polarised): from 9 s (3×3×3 k-mesh, bands at 12 k-points) to 38 s (72 k-points, bands at 85 k-points) on 16 vCPUs (Intel Xeon), summing to 72 s.", "r²SCAN+rVV10+SOC single point with band energies, 2 runs (11 atoms, 3×3×3 k-mesh): 42 s (with a search for the band edges over many further k-points) and 48 s (bands at 12 k-points) on 16 vCPUs (Intel Xeon).", "Together these used 4.8 vCPU-hours."]}}